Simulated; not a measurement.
{"layers_of": "NH2", "formula": "H2N", "series": "Only the coverage changes.", "face": "PtSi(011)", "about": "Part of a network of reactions for the thermal atomic layer deposition of PtSi on itself. The slab was cut from the crystal at rev-vdW-DF2's lattice (a = 5.657, b = 3.626, c = 5.967 Å), and is 8.2 Å thick, with its lowest 50% of atoms held and Si outermost. In rev-vdW-DF2 it had the lowest surface energy of 37 endings of 9 low-index faces that aren't polar, each in its smallest cell, at chemical potentials midway between those of the film's equilibria with its two neighbouring solids. In rev-vdW-DF2's tests of this slab with Cl, CO and an adatom, a finer k-mesh than the energies' moved an energy of adsorption by up to 0.02 eV (1.4%), and more held layers by 0.11 eV (9.7%), where the percentages are of those energies' mean size.", "method": "Plane-wave PAW DFT in our DFT code. rev-vdW-DF2 made the structures and vibrations, from starts that learned potentials proposed, and r²SCAN+rVV10, optB88-vdW and RPBE are single points on those structures. optB88-vdW is close kin to rev-vdW-DF2, so their agreement shows little. RPBE has no dispersion, so it binds large fragments too weakly, to the slab and to each other. A star marks what is adsorbed. Energies are electronic, with no zero-point energy unless they say so. PET-MAD ran with D3 dispersion. The slab is Pt48Si48, with its lowest 48 atoms held, in a cell of 1.58 nm² by 25 Å, with a dipole correction. Its k-mesh is 2×2 shifted for structures and 2×2 shifted for energies, which are extrapolated from a Gaussian smearing of 0.2 eV. Each energy had a search for lower electronic states. rev-vdW-DF2's also tested for a magnet, and the other methods have spin only where it found one. Each layer is the lowest that was found with every copy whole and touching the slab, and with no atom of the slab over about 1.8 Å from its site. It has to repeat with the cell, so an order that doesn't fit is missed. Copies may not come within bonding distance, of about 1.25 single bonds, except by metal, Si or B atoms, or as bare P. Nothing here tests a layer against breaking up, or against a compound of the film.", "known_errors": ["Against 9 binding energies of H, O and small molecules on Ru, Rh and Ir, derived from measurements, the mean absolute error was 0.33 eV (29% of the mean size) in rev-vdW-DF2, 0.49 (43%) in r²SCAN+rVV10, 0.33 (29%) in optB88-vdW and 0.29 (25%) in RPBE. In rev-vdW-DF2, all of them were too strong. RPBE's error is mostly that of NH₃ and two alkanes, which it binds too weakly or not at all. In rev-vdW-DF2, 7 differences between them of over 0.2 eV (0.61 on average) were 25% off, and 100% had the right sign. So rev-vdW-DF2 missed our pass mark (0.2 eV and 25%, with differences under 50% off and 85% right in sign). Trends between faces are barely tested. No measured case had a halogen, a precursor or a large ligand, or was on Mo or a compound.", "Against the 7 densest layers seen in vacuum on Ru and Rh, the mean absolute error was 0.10 of a layer (17% of the mean size) in rev-vdW-DF2, 0.14 (23%) in r²SCAN+rVV10, 0.10 (17%) in optB88-vdW and 0.08 (14%) in RPBE. Ours end where one more molecule binds by under 30 kT, partly at assumed temperatures, and Cl's and Br's were 56% and 31% too dense in rev-vdW-DF2, though slow sticking may limit the measured ones. Against 2 measured falls of binding with coverage on Ru, the mean absolute error was 0.18 eV (41% of the mean size) in rev-vdW-DF2, 0.15 (34%) in r²SCAN+rVV10, 0.18 (40%) in optB88-vdW and 0.07 (16%) in RPBE. So rev-vdW-DF2 met our pass mark (20% in the layers, and 0.2 eV and 50% in the falls). No measured case was of a large ligand, or on Mo or a compound.", "For 42 random fragments and faces, a search twice as long from another seed differed by 0.010 eV a copy on average over 216 counts (4% of their mean change with coverage), and 0.24 at worst, where no atom of the slab had moved by over 0.8 Å. Where one had, it was 0.037 eV a copy on average over 69 counts (11% of their mean change with coverage), and 0.23 at worst.", "In 54 random cases with no spin in the narrower cells, VASP's r²SCAN+rVV10 gave the changes in a copy's mean energy with coverage within 0.011 eV of this program's on average (2.4% of their mean size), and 0.05 eV at worst."], "search": "At each count the learned potential PET-MAD began 48 to 128 relaxations, of ordered and random arrangements and of changes to the lowest. Another learned potential also ranked the lowest, with short anneals. DFT relaxed up to 4 of each count, and a lower one may exist.", "reaction": "NH3(g) → NH2* + 0.5 H2(g)", "how_to_read": "A further copy's energy is the mean for those added since the row before. Structures have z from the clean slab's highest atom. Distances between copies leave out H. Only the last listed copy vibrates, with everything else still, and it needn't be a typical one.", "clean_face_in_rev-vdW-DF2": {"sides_Å": [[13.3, 0.0], [-5.96, 11.88]], "repeats_of_its_smallest_cell": 4, "work_function_eV": 5.07, "highest_atoms_Å": "Si 3.23 7.17 -1.88; Si -1.58 10.14 -1.88; Si 8.04 4.20 -1.88; Si -0.44 1.22 -1.88; Si 4.39 10.55 -1.88; Si 5.53 1.64 -1.88; Si 9.20 7.59 -1.88; Si 0.72 4.61 -1.88; Pt 5.21 8.37 -1.12; Pt 0.40 11.34 -1.12; Pt 10.02 5.40 -1.12; Pt 1.54 2.43 -1.12; Pt 10.53 0.98 -1.12; Pt 5.72 3.95 -1.12; Pt -3.91 9.89 -1.12; Pt 0.90 6.92 -1.12; Pt 7.83 1.90 -0.97; Pt 3.02 4.87 -0.96; Pt 6.69 10.82 -0.96; Pt -1.80 7.84 -0.97; Pt 2.43 9.34 -0.97; Pt 3.58 0.42 -0.97; Pt 7.24 6.37 -0.97; Pt -1.24 3.40 -0.97; Si 0.15 9.08 0.00; Si 1.30 0.17 0.00; Si 4.96 6.11 0.00; Si 9.77 3.14 0.00; Si 2.66 11.63 0.00; Si 3.81 2.72 0.00; Si 7.48 8.66 0.00; Si -1.00 5.69 -0.01"}, "layers": [{"copies": 1, "per_nm²": 0.6, "each_further_copy_eV": {"rev-vdW-DF2": -1.15, "r²SCAN+rVV10": -1.35, "optB88-vdW": -1.18, "RPBE": -0.84, "range": "0.51 eV, 45% of their mean size (0.20 eV without RPBE)", "signs": "agree"}, "in_rev-vdW-DF2": {"copies_by_their_bonds": {"N to 1 Si": 1}, "bonds_to_the_slab_Å": {"N–Si": "1.71"}, "mean_bader_charge_e": -0.71, "work_function_eV": 4.78, "largest_move_of_a_slab_atom_Å": 0.07, "the_last_copy's_wavenumbers_cm-1": "126 148 179 261 677 751 1503 3451 3554", "structure_Å": "N -0.74 5.52 1.64; H 0.07 5.93 2.11; H -1.19 4.79 2.18"}}, {"copies": 4, "per_nm²": 2.5, "each_further_copy_eV": {"rev-vdW-DF2": -1.17, "r²SCAN+rVV10": -1.37, "optB88-vdW": -1.2, "RPBE": -0.85, "range": "0.52 eV, 45% of their mean size (0.20 eV without RPBE)", "signs": "agree"}, "mean_of_all_copies_eV": {"rev-vdW-DF2": -1.16, "r²SCAN+rVV10": -1.36, "optB88-vdW": -1.2, "RPBE": -0.84}, "in_rev-vdW-DF2": {"copies_by_their_bonds": {"N to 1 Si": 4}, "bonds_to_the_slab_Å": {"N–Si": "1.71 to 1.73"}, "to_the_nearest_other_copy_Å": "3.55 to 3.60", "mean_bader_charge_e": -0.72, "work_function_eV": 4.16, "largest_move_of_a_slab_atom_Å": 0.08, "the_last_copy's_wavenumbers_cm-1": "127 149 237 475 643 790 1504 3407 3505", "structure_Å": "N 2.86 11.41 1.63; H 3.70 11.72 2.12; H 2.39 10.63 2.09; N 4.06 2.67 1.66; H 5.03 2.68 2.00; H 3.48 2.04 2.20; N 4.66 6.17 1.63; H 4.54 7.05 2.12; H 4.20 5.38 2.09; N -0.03 9.26 1.65; H -0.45 10.13 1.99; H -0.38 8.46 2.18"}}, {"copies": 8, "per_nm²": 5.1, "each_further_copy_eV": {"rev-vdW-DF2": -1.18, "r²SCAN+rVV10": -1.36, "optB88-vdW": -1.21, "RPBE": -0.85, "range": "0.51 eV, 44% of their mean size (0.18 eV without RPBE)", "signs": "agree"}, "mean_of_all_copies_eV": {"rev-vdW-DF2": -1.17, "r²SCAN+rVV10": -1.36, "optB88-vdW": -1.2, "RPBE": -0.85}, "in_rev-vdW-DF2": {"copies_by_their_bonds": {"N to 1 Si": 8}, "bonds_to_the_slab_Å": {"N–Si": "1.74"}, "to_the_nearest_other_copy_Å": "3.73 to 3.74", "mean_bader_charge_e": -0.73, "work_function_eV": 3.74, "largest_move_of_a_slab_atom_Å": 0.07, "the_last_copy's_wavenumbers_cm-1": "137 144 280 523 639 812 1507 3381 3485", "structure_Å": "N 4.73 6.23 1.67; H 4.22 7.06 1.99; H 4.38 5.39 2.13; N 7.69 8.50 1.67; H 8.66 8.42 1.99; H 7.09 7.82 2.13; N 4.03 2.56 1.67; H 4.99 2.48 1.99; H 3.43 1.88 2.14; N 2.88 11.48 1.67; H 3.84 11.39 1.99; H 2.28 10.79 2.13; N -0.79 5.54 1.67; H -1.39 4.85 2.13; H 0.18 5.45 1.99; N 1.06 0.29 1.67; H 0.71 -0.55 2.13; H 0.55 1.12 1.99; N -0.09 9.20 1.67; H -0.60 10.03 1.99; H -0.43 8.36 2.13; N 9.54 3.26 1.67; H 9.03 4.09 1.99; H 9.19 2.42 2.13"}}, {"copies": 9, "per_nm²": 5.7, "each_further_copy_eV": {"rev-vdW-DF2": 0.2, "r²SCAN+rVV10": 0.19, "optB88-vdW": 0.11, "RPBE": 0.78, "range": "0.67 eV, 209% of their mean size (0.09 eV without RPBE)", "signs": "agree"}, "mean_of_all_copies_eV": {"rev-vdW-DF2": -1.02, "r²SCAN+rVV10": -1.19, "optB88-vdW": -1.06, "RPBE": -0.67}, "in_rev-vdW-DF2": {"copies_by_their_bonds": {"N to 1 Si": 8, "N to 1 Pt and 1 Si": 1}, "bonds_to_the_slab_Å": {"N–Pt": "2.35", "N–Si": "1.74 to 1.81"}, "to_the_nearest_other_copy_Å": "2.76 to 3.77", "mean_bader_charge_e": -0.73, "work_function_eV": 3.58, "largest_move_of_a_slab_atom_Å": 0.64, "the_last_copy_is_bonded": "N to 1 Si", "the_last_copy's_wavenumbers_cm-1": "137 144 280 471 634 797 1500 3387 3500", "structure_Å": "N 4.69 6.29 1.66; H 4.17 7.12 1.94; H 4.32 5.47 2.14; N -0.29 9.40 1.59; H -1.12 9.99 1.71; H -0.41 8.55 2.15; N 1.03 0.32 1.66; H 0.51 1.15 1.96; H 0.67 -0.51 2.14; N 9.76 3.25 1.71; H 9.07 3.86 2.14; H 9.98 2.43 2.29; N 7.60 8.50 1.68; H 8.55 8.44 2.04; H 7.00 7.79 2.12; N 7.78 0.58 0.98; H 8.02 1.17 1.79; H 6.87 0.12 1.14; N -0.83 5.52 1.66; H 0.13 5.39 2.00; H -1.46 4.84 2.09; N 4.05 11.07 1.81; H 4.95 10.61 1.67; H 3.52 10.60 2.55; N 3.98 2.55 1.66; H 4.93 2.59 2.04; H 3.42 1.84 2.13"}}, {"copies": 10, "per_nm²": 6.3, "each_further_copy_eV": {"rev-vdW-DF2": 0.0, "r²SCAN+rVV10": 0.0, "optB88-vdW": -0.1, "RPBE": 0.57, "range": "0.67 eV, 400% of their mean size (0.10 eV without RPBE)", "signs": "differ, but only by RPBE's"}, "mean_of_all_copies_eV": {"rev-vdW-DF2": -0.92, "r²SCAN+rVV10": -1.07, "optB88-vdW": -0.96, "RPBE": -0.54}, "in_rev-vdW-DF2": {"copies_by_their_bonds": {"N to 1 Si": 8, "N to 1 Pt and 1 Si": 2}, "bonds_to_the_slab_Å": {"N–Pt": "2.33", "N–Si": "1.74 to 1.81"}, "to_the_nearest_other_copy_Å": "2.79 to 3.65", "mean_bader_charge_e": -0.72, "work_function_eV": 3.45, "largest_move_of_a_slab_atom_Å": 0.66, "the_last_copy_is_bonded": "N to 1 Si", "the_last_copy's_wavenumbers_cm-1": "136 180 278 515 626 811 1504 3373 3472", "structure_Å": "N 9.39 3.28 1.65; H 8.62 3.92 1.85; H 10.18 3.47 2.27; N 4.65 6.32 1.66; H 4.25 5.51 2.14; H 4.13 7.16 1.92; N -0.24 9.22 1.65; H -1.01 9.87 1.85; H 0.55 9.41 2.27; N 0.98 0.38 1.66; H 0.46 1.22 1.92; H 0.58 -0.44 2.13; N -1.76 6.59 0.99; H -1.41 7.28 1.67; H -2.65 6.18 1.28; N 7.87 0.64 0.99; H 8.22 1.33 1.67; H 6.98 0.24 1.28; N 7.55 8.52 1.68; H 8.48 8.59 2.10; H 7.00 7.78 2.13; N 9.93 -1.08 1.78; H 10.75 -1.67 1.62; H 10.11 -0.41 2.54; N 3.89 2.58 1.68; H 3.33 1.84 2.13; H 4.81 2.65 2.10; N 0.30 4.86 1.78; H 1.12 4.28 1.62; H 0.48 5.53 2.54"}}, {"copies": 11, "per_nm²": 7.0, "mean_of_all_copies_eV": {"rev-vdW-DF2": -0.82, "r²SCAN+rVV10": -0.96, "optB88-vdW": -0.87, "RPBE": -0.42}, "in_rev-vdW-DF2": {"copies_by_their_bonds": {"N to 1 Si": 9, "N to 1 Pt and 1 Si": 2}, "bonds_to_the_slab_Å": {"N–Pt": "2.23 to 2.32", "N–Si": "1.73 to 1.82"}, "to_the_nearest_other_copy_Å": "2.65 to 3.80", "mean_bader_charge_e": -0.73, "work_function_eV": 3.36, "largest_move_of_a_slab_atom_Å": 1.47, "the_last_copy_is_bonded": "N to 1 Si", "the_last_copy's_wavenumbers_cm-1": "156 223 420 574 623 775 1496 3402 3510", "structure_Å": "N 9.47 3.14 1.66; H 8.69 3.77 1.87; H 10.29 3.46 2.20; N -0.03 9.28 1.65; H -0.77 8.83 2.19; H 0.82 9.43 2.20; N 0.73 0.53 1.59; H 1.40 1.13 2.09; H -0.18 1.00 1.61; N 7.82 0.64 0.98; H 8.18 1.30 1.67; H 6.92 0.24 1.26; N 3.99 2.49 1.61; H 4.79 2.99 2.00; H 3.96 1.54 1.98; N -1.09 5.17 1.70; H -0.51 4.52 1.15; H -0.56 5.56 2.48; N 7.57 7.18 0.97; H 8.49 6.97 1.39; H 6.81 6.84 1.59; N 7.05 9.60 2.01; H 7.30 10.59 2.14; H 7.28 9.04 2.83; N 9.82 -1.09 1.78; H 10.70 -1.62 1.73; H 9.83 -0.49 2.60; N 4.76 6.27 1.58; H 4.27 5.50 2.05; H 4.34 7.15 1.87; N -2.91 7.05 2.12; H -3.18 8.03 2.03; H -2.84 6.75 3.10"}}, {"copies": 12, "per_nm²": 7.6, "mean_of_all_copies_eV": {"rev-vdW-DF2": -0.78, "r²SCAN+rVV10": -0.92, "optB88-vdW": -0.84, "RPBE": -0.37}, "in_rev-vdW-DF2": {"copies_by_their_bonds": {"N to 1 Si": 9, "N to 1 Pt and 1 Si": 3}, "bonds_to_the_slab_Å": {"N–Pt": "2.27 to 2.37", "N–Si": "1.73 to 1.82"}, "to_the_nearest_other_copy_Å": "2.67 to 3.70", "mean_bader_charge_e": -0.73, "work_function_eV": 3.09, "largest_move_of_a_slab_atom_Å": 1.37, "the_last_copy_is_bonded": "N to 1 Si", "the_last_copy's_wavenumbers_cm-1": "139 144 242 472 616 787 1501 3387 3486", "structure_Å": "N 4.11 2.42 1.57; H 4.78 1.86 1.03; H 3.93 1.99 2.48; N 1.92 3.84 2.13; H 1.67 4.83 2.06; H 2.24 3.64 3.07; N 4.98 6.34 1.62; H 4.21 6.94 1.93; H 4.90 5.45 2.13; N -0.88 4.24 0.99; H 0.05 4.01 1.37; H -1.62 3.87 1.61; N 1.04 0.41 1.64; H 0.88 1.35 2.00; H 1.47 -0.23 2.31; N -1.64 6.60 1.97; H -2.20 7.45 2.05; H -1.68 6.02 2.81; N -0.30 9.40 1.63; H -0.30 8.60 2.26; H 0.00 10.27 2.07; N 9.62 3.23 1.58; H 9.08 4.03 1.91; H 9.24 2.38 2.00; N 7.94 7.29 1.13; H 8.73 6.68 1.38; H 7.11 7.07 1.70; N -3.90 9.46 2.32; H -2.93 9.70 2.11; H -4.00 9.01 3.23; N 6.76 9.77 1.16; H 6.73 10.58 1.78; H 5.94 9.16 1.28; N 2.92 11.49 1.60; H 2.54 10.67 2.08; H 3.89 11.65 1.89"}}, {"copies": 16, "per_nm²": 10.1, "mean_of_all_copies_eV": {"rev-vdW-DF2": -0.64, "r²SCAN+rVV10": -0.76, "optB88-vdW": -0.71, "RPBE": -0.19}, "in_rev-vdW-DF2": {"copies_by_their_bonds": {"N to 1 Si": 9, "N to 1 Pt and 1 Si": 7}, "bonds_to_the_slab_Å": {"N–Pt": "2.39 to 2.45", "N–Si": "1.75 to 1.81"}, "to_the_nearest_other_copy_Å": "2.72 to 3.10", "mean_bader_charge_e": -0.72, "work_function_eV": 2.9, "largest_move_of_a_slab_atom_Å": 1.58, "the_last_copy_is_bonded": "N to 1 Si", "the_last_copy's_wavenumbers_cm-1": "163 212 358 452 604 794 1501 3396 3498", "structure_Å": "N 9.72 3.67 1.62; H 9.05 4.39 1.90; H 9.72 2.87 2.27; N 4.91 6.65 1.60; H 4.15 7.28 1.86; H 4.98 5.86 2.25; N 0.08 9.62 1.60; H -0.76 10.16 1.85; H 0.16 8.80 2.22; N 1.14 0.85 1.57; H 0.31 1.43 1.71; H 1.16 0.08 2.25; N -1.77 6.82 1.17; H -1.94 7.48 1.93; H -2.51 6.12 1.15; N 6.77 9.82 1.20; H 6.54 10.46 1.97; H 6.08 9.06 1.15; N 7.84 0.82 1.15; H 7.65 1.48 1.91; H 7.12 0.10 1.10; N 3.03 3.82 1.17; H 2.87 4.47 1.93; H 2.30 3.10 1.13; N 4.33 1.43 1.24; H 5.11 0.83 1.51; H 3.52 1.25 1.85; N -0.48 4.41 1.22; H 0.31 3.82 1.50; H -1.31 4.21 1.79; N 8.31 7.55 1.64; H 7.34 7.23 1.74; H 8.79 6.86 1.05; N 3.22 10.34 1.23; H 4.01 9.74 1.45; H 2.41 10.12 1.83; N 9.37 10.01 2.39; H 10.22 10.48 2.10; H 9.54 9.43 3.22; N 10.38 0.77 2.42; H 11.35 1.06 2.27; H 10.29 0.27 3.31; N 5.61 3.74 2.39; H 5.53 3.26 3.29; H 6.57 4.03 2.21; N 0.81 6.72 2.38; H 1.78 6.95 2.20; H 0.71 6.24 3.28"}}, {"copies": 20, "per_nm²": 12.7, "mean_of_all_copies_eV": {"rev-vdW-DF2": -0.13, "r²SCAN+rVV10": -0.2, "optB88-vdW": -0.21, "RPBE": 0.36}, "in_rev-vdW-DF2": {"copies_by_their_bonds": {"N to 1 Si": 8, "N to 1 Pt and 1 Si": 8, "N to 1 Pt": 4}, "bonds_to_the_slab_Å": {"N–Pt": "2.20 to 2.38", "N–Si": "1.76 to 1.78"}, "to_the_nearest_other_copy_Å": "2.67 to 2.79", "mean_bader_charge_e": -0.65, "work_function_eV": 3.01, "largest_move_of_a_slab_atom_Å": 1.37, "the_last_copy_is_bonded": "N to 1 Si", "the_last_copy's_wavenumbers_cm-1": "190 249 368 526 598 806 1518 3393 3502", "structure_Å": "N 9.60 3.61 1.57; H 8.74 4.20 1.67; H 9.41 2.78 2.16; N 4.78 6.58 1.57; H 3.92 7.17 1.67; H 4.60 5.75 2.16; N -0.03 9.55 1.57; H -0.89 10.14 1.67; H -0.22 8.72 2.16; N 1.11 0.64 1.57; H 0.26 1.23 1.67; H 0.93 -0.19 2.16; N 6.93 4.25 1.56; H 6.36 4.87 2.14; H 6.95 3.37 2.08; N 2.11 7.22 1.55; H 1.55 7.84 2.14; H 2.14 6.34 2.08; N -2.70 10.19 1.55; H -3.27 10.81 2.14; H -2.68 9.31 2.08; N 11.74 1.28 1.56; H 11.17 1.90 2.14; H 11.77 0.40 2.08; N -2.23 6.65 1.00; H -2.57 7.30 1.71; H -2.98 6.01 0.69; N 6.25 9.62 1.00; H 5.91 10.27 1.71; H 5.50 8.98 0.69; N 7.40 0.71 1.00; H 7.06 1.36 1.71; H 6.65 0.07 0.69; N 2.58 3.68 1.00; H 2.24 4.33 1.71; H 1.84 3.04 0.69; N 3.92 1.25 1.23; H 4.65 0.64 1.60; H 3.02 1.01 1.69; N -0.89 4.22 1.23; H -0.16 3.61 1.60; H -1.80 3.98 1.69; N 7.59 7.19 1.23; H 8.32 6.58 1.60; H 6.68 6.96 1.69; N 2.77 10.16 1.23; H 3.51 9.55 1.60; H 1.87 9.93 1.69; N 8.08 9.50 2.94; H 8.98 9.43 3.39; H 7.36 9.16 3.58; N 9.22 0.59 2.94; H 10.13 0.52 3.40; H 8.50 0.24 3.58; N 4.41 3.56 2.94; H 5.32 3.49 3.39; H 3.69 3.21 3.58; N -0.41 6.53 2.94; H 0.50 6.46 3.39; H -1.12 6.19 3.58"}}, {"copies": 21, "per_nm²": 13.3, "mean_of_all_copies_eV": {"rev-vdW-DF2": 0.07, "r²SCAN+rVV10": 0.02, "optB88-vdW": 0.02, "RPBE": 0.61}, "in_rev-vdW-DF2": {"copies_by_their_bonds": {"N to 1 Si": 12, "N to 2 Pt": 5, "N to 1 Pt": 4}, "bonds_to_the_slab_Å": {"N–Pt": "2.05 to 2.20", "N–Si": "1.73 to 1.78"}, "to_the_nearest_other_copy_Å": "2.44 to 2.90", "mean_bader_charge_e": -0.55, "work_function_eV": 3.27, "largest_move_of_a_slab_atom_Å": 1.5, "the_last_copy_is_bonded": "N to 2 Pt", "the_last_copy's_wavenumbers_cm-1": "249 502 620 681 971 1013 1543 3310 3400", "structure_Å": "N 8.86 -0.31 1.74; H 8.98 -1.34 1.61; H 8.82 -0.11 2.74; N 4.36 3.55 1.94; H 5.26 3.92 1.66; H 4.48 2.88 2.70; N -0.22 6.70 1.96; H 0.67 7.04 1.61; H -0.06 6.09 2.77; N 7.97 9.23 2.10; H 8.50 10.11 2.09; H 7.67 9.03 3.06; N -0.29 9.58 1.58; H -0.50 8.74 2.14; H 0.19 10.31 2.11; N 1.01 0.29 1.64; H 0.14 -0.07 2.04; H 1.32 1.18 2.09; N 9.52 3.21 1.64; H 8.71 2.67 1.96; H 10.30 3.11 2.29; N 4.14 6.42 1.53; H 4.04 5.53 2.05; H 4.56 7.18 2.08; N -0.72 3.27 1.57; H -1.22 3.91 2.20; H -1.11 2.34 1.75; N 6.97 6.18 1.89; H 7.65 6.78 2.37; H 6.08 6.39 2.35; N 2.64 8.91 1.22; H 1.76 8.93 1.73; H 2.95 7.93 1.25; N 3.99 0.34 1.51; H 3.10 0.27 2.01; H 4.36 -0.62 1.48; N -3.02 9.04 0.59; H -2.43 9.63 1.18; H -3.78 8.66 1.17; N 5.43 12.02 0.51; H 6.00 12.65 1.08; H 4.63 11.66 1.07; N 6.81 3.37 0.50; H 7.30 4.05 1.10; H 6.29 2.73 1.11; N 1.70 5.71 0.37; H 2.28 6.15 1.10; H 1.04 5.04 0.78; N 5.35 9.08 2.06; H 5.52 9.56 2.95; H 4.36 9.18 1.78; N 0.58 12.85 2.11; H 0.82 12.61 3.07; H -0.48 12.81 1.97; N 1.95 2.90 1.94; H 2.20 3.40 2.80; H 0.91 3.04 1.75; N 10.84 5.74 2.15; H 10.95 6.31 2.99; H 10.04 5.12 2.18; N 8.88 6.17 0.38; H 9.43 6.83 0.95; H 8.62 5.42 1.03"}}], "denser_layers": "The search stopped once further copies bound over 3.5 eV more weakly than a lone one on PET-MAD. ", "unevenness": "In rev-vdW-DF2 these counts lie above patches of a thinner and a denser layer: 9 (0.30 eV a cell), 10 (0.40 eV a cell), 11 (0.67 eV a cell), 12 (0.38 eV a cell). Either the copies gather into islands, or the denser layer rebuilds the face, or the cell or the search missed a lower arrangement.", "lower_structures": ["In rev-vdW-DF2, with 20 in the cell, a start in which one of the slab's atoms left its site ended 2.32 eV a cell lower, so that layer is at best metastable.", "In rev-vdW-DF2, with 21 in the cell, a start in which two copies came within bonding distance ended 0.52 eV a cell lower, so that layer is at best metastable."], "whether_the_methods_agree_on_further_copies": {"margin_eV": 0.05, "on_each_member's_sign": {"agree": 4, "disagree": 1}, "on_each_pair's_order": {"agree": 7, "disagree": 0, "too_close_to_tell": 3}}, "doubts": ["Some of these results are doubtful; see the notes after them."], "notes_on_the_results": {"doubts": ["With 11, 12, 16, 20, 21 in the cell, atoms of the slab move by up to 1.6 Å, which the listed structures don't show. So those energies include a lifting of atoms or a rebuilding of the face, which wasn't searched for itself. They can lie several eV a cell above the lowest, so no further copy's energy is listed between such a row and the next."]}, "run_times": ["a search for a fragment's layers with the learned potential PET-MAD (168 atoms): 7,559 s on 16 vCPUs (AMD EPYC).", "anneals by molecular dynamics, and relaxations with a learned potential, and not DFT, 10 runs (99 to 159 atoms): 110 to 139 s each on one shared H100.", "relaxations with a learned potential, and not DFT, 10 runs (99 to 159 atoms): 1 to 6 s each on one shared H100.", "rev-vdW-DF2 relaxation of a slab in our DFT code, 37 runs (96 to 159 atoms): 43 to 516 s each on 16 vCPUs (AMD EPYC).", "rev-vdW-DF2 single point on a slab in our DFT code, with a search for lower electronic states, 12 runs (96 to 159 atoms): 25 to 630 s each on 16 vCPUs (AMD EPYC).", "r²SCAN+rVV10 single point on a slab in our DFT code, with a search for lower electronic states, 11 runs (96 to 159 atoms): 120 to 252 s each on 16 vCPUs (AMD EPYC).", "optB88-vdW single point on a slab in our DFT code, with a search for lower electronic states, 11 runs (96 to 159 atoms): 37 to 95 s each on 16 vCPUs (AMD EPYC).", "RPBE single point on a slab in our DFT code, with a search for lower electronic states, 11 runs (96 to 159 atoms): 25 to 55 s each on 16 vCPUs (AMD EPYC).", "rev-vdW-DF2 force constants of an adsorbate by finite differences in our DFT code, 10 runs (99 to 159 atoms): 383 to 649 s each on 16 vCPUs (AMD EPYC, Intel Xeon)."]}